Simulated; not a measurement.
{"formula": "K2ZnNiF6", "space_group": "Fm-3m", "property": "Bader charges", "method": {"name": "r²SCAN+U (U = 2.4 eV on Ni), with Bader's analysis of the density", "program": "our DFT code", "known_error": "In our tests on over 100 crystals, our DFT code's and VASP's mean charges of an element differed by 0.01 e in the median, and by about 0.3 e at most, in perchlorates, where our DFT code's match a calculation with all the electrons."}, "notes": ["A Bader charge is not an oxidation state: in a salt it's usually smaller, and in an alloy it also counts how the atoms share the space.", "Our own script averages the atoms' charges, and gives any maximum of the density on a bond between two like atoms of a non-metal or metalloid to those atoms.", "The remaining notes are on the crystal's structure and ground state.", "In our tests on five chlorides and bromides, the gap in r²SCAN with a U was up to 1.5 eV too narrow. We have tested no fluoride, whose gap may be several eV too narrow.", "r²SCAN+U can choose the wrong magnetic order, or give one to a crystal that really has none."], "caution": "The crystal's structure or ground state is in some doubt; see the notes after the results.", "values": {"mean_charges_e": {"K": 0.9, "Zn": 1.52, "Ni": 1.49, "F": -0.8}, "mean_basin_volumes_Å3": {"K": 17.4, "Zn": 8.2, "Ni": 8.5, "F": 13.2}}, "structure": {"cell": {"a": 8.056}, "sites": [["K", "8c", 0.25, 0.25, 0.25], ["Zn", "4a", 0, 0, 0], ["Ni", "4b", 0.5, 0.5, 0.5], ["F", "24e", 0.2509, 0, 0]], "relaxed_in": "r²SCAN+U (U = 2.4 eV on Ni)", "starting_structure": "a calculated one from the Alexandria database"}, "ground_state": {"method": "r²SCAN+U", "program": "our DFT code", "energy_above_hull_meV_per_atom": 3, "magnetic_order": "antiferromagnetic"}, "notes_on_the_results": {"notes": ["The remaining notes are on the crystal's structure and ground state.", "In rougher runs, whose k-points may differ, another magnetic order lies only 1.0 meV per Ni above the one that is given, and has a gap in r²SCAN+U that is about 0.4 eV wider."]}, "run_times": {"this_property": ["Our DFT code, r²SCAN+U single point with Bader charges (20 atoms, 216 k-points, spin-polarised): 23 s on 16 vCPUs (AMD EPYC)."]}}